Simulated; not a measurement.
{"material": "YRh₅ on GaSb(001)", "family": "metallic compounds on III–V and II–VI semiconductors", "design": {"semiconductor": "GaSb", "face": "(001)", "contact": "YRh5"}, "name": "YRh₅ on GaSb(001)", "semiconductor": "GaSb", "semiconductor_face": "(001)", "contact": "YRh5", "contact_structure": "relaxed from COD 1523668", "contact_space_group": "P6/mmm", "spin": "none, so any magnetic order is left out", "terminating_element": null, "segregated_element": null, "method": "Periodic cells of alternating semiconductor and contact, each with two interfaces and its own orientation of the contact, which takes the strain. The learned potential PET-MAD chose each cell's endings and arrangement. Our DFT code then relaxed all but the semiconductor's middle in r²SCAN (PAW, 480 eV). A barrier joins r²SCAN's Fermi level to the bulk's HSE06 band edges through the electrostatic potential in that middle, with spin–orbit coupling in the valence edge. It and the interface energy are means of the cell's two interfaces. The interface energy is against the bulk semiconductor and the strained contact, whose strain energy is the learned potential's, at the chemical potentials given, which are in the middle of any range that is left free, and against the pure element for any added atoms. That with no reservoir has each cell at the potentials that favour it least, of those that the two crystals allow. A relaxation has settled once its forces are under 0.12 eV/Å and the next step promises under 0.03 eV, or once they are under 0.35 eV/Å and two steps have gained under 0.03 eV.", "check_against_measurements": {"summary": "This method failed its comparison with measurements on such contacts. Against 47 published barriers of cleanly laid contacts on III–V crystals, nearly all pure metals and two on an antimony-covered face, it was 0.30 eV off (root mean square), and 0.19 eV too low on average. The difference between two contacts on one crystal was 0.22 eV off, which is worse than the 0.17 eV of predicting none, though the difference between two semiconductors under one metal did beat that. These compounds, the ordered alloys and interface energies are unchecked. So these values are this method's, and aren't known to be a real contact's.", "properties": {}}, "notes": ["every interface is clean and at 0 K; the search lets the outer 3 to 4 Å of each crystal mix, which for a reactive metal can take up most or all of the contact, as that may be only 11 Å thick", "the search is short and can miss the lowest arrangement, and the barriers have no image lowering or band bending", "the k-mesh is shifted to leave out the zone's centre, so states at a band's very edge aren't sampled; a negative barrier means that the Fermi level lies in the band, and its size is rough", "VASP supplied the band edges' small steps from the k-mesh to the true extrema, and the spin–orbit shift"], "caution": "Some of these results are doubtful; see the notes after them.", "electron_barrier_eV": 0.2, "hole_barrier_eV": 0.34, "hse06_band_gap_eV": 0.54, "interface_energy_J_per_m2": -0.87, "interface_energy_with_no_reservoir_J_per_m2": -0.44, "values_are": "means over the cells", "cells_without_a_result": 0, "barrier_standard_error_eV": 0.14, "barrier_standard_error_is": "from the 0.14 eV by which such a contact's cells usually scatter", "chemical_potentials_against_the_elements_eV": {"Ga": -0.23, "Sb": -0.23, "Y": -0.98, "Rh": -0.2}, "cells": [{"contact_face": "(11-20)", "contact_strains_percent": [1.1, -3.4], "area_angstrom2": 75.2, "formula": "Ga32Rh54Sb32Y15", "electron_barrier_eV": 0.2, "hole_barrier_eV": 0.34, "interface_energy_J_per_m2": -0.87, "rough_electron_barriers_at_the_semiconductors_upper_and_lower_faces_from_the_field_in_its_middle_eV": [0.29, 0.11], "depth_of_the_deepest_atom_whose_bonding_differs_from_the_bulks_angstrom": 4.6, "k_mesh": [4, 4, 1], "largest_force_eV_per_angstrom": 0.076, "relaxation_settled": true, "thickest_mixed_layer_angstrom": 4.8, "contact_atoms": 69, "contact_atoms_over_3.6_angstrom_from_the_semiconductors": 28, "structure_from_the_learned_potential": {"lattice_angstrom": [[8.672, 0.0, 0.0], [0.0, 8.672, 0.0], [4.282, 2.421, 38.177]], "species": ["Rh", "Rh", "Rh", "Y", "Rh", "Y", "Rh", "Rh", "Sb", "Rh", "Rh", "Rh", "Rh", "Y", "Y", "Rh", "Rh", "Rh", "Rh", "Y", "Sb", "Sb", "Sb", "Ga", "Y", "Ga", "Ga", "Ga", "Sb", "Sb", "Sb", "Sb", "Ga", "Ga", "Ga", "Ga", "Sb", "Sb", "Sb", "Sb", "Ga", "Ga", "Ga", "Ga", "Sb", "Sb", "Sb", "Sb", "Ga", "Ga", "Ga", "Ga", "Sb", "Sb", "Sb", "Sb", "Ga", "Ga", "Ga", "Ga", "Sb", "Sb", "Sb", "Sb", "Ga", "Ga", "Ga", "Ga", "Sb", "Sb", "Sb", "Sb", "Ga", "Ga", "Ga", "Ga", "Y", "Rh", "Rh", "Sb", "Sb", "Rh", "Sb", "Sb", "Ga", "Rh", "Rh", "Rh", "Y", "Y", "Rh", "Rh", "Ga", "Rh", "Ga", "Ga", "Rh", "Rh", "Rh", "Rh", "Rh", "Rh", "Rh", "Y", "Y", "Rh", "Rh", "Rh", "Rh", "Rh", "Rh", "Rh", "Rh", "Rh", "Rh", "Y", "Y", "Rh", "Rh", "Rh", "Rh", "Rh", "Rh", "Rh", "Rh", "Rh", "Rh", "Y", "Y", "Rh", "Rh", "Rh", "Rh"], "cartesian_positions_angstrom": [[6.469, 5.953, -14.98], [2.15, 5.911, -13.967], [4.391, 4.475, -14.159], [3.868, 1.624, -14.014], [8.439, 4.464, -13.958], [0.318, 1.616, -14.003], [4.463, 7.398, -13.861], [8.475, 7.44, -13.957], [6.368, 0.504, -12.603], [6.208, 3.371, -12.608], [2.177, 3.608, -12.608], [2.17, 8.127, -12.638], [6.564, 6.38, -12.187], [0.527, 5.807, -11.664], [3.992, 5.632, -11.651], [8.502, 2.924, -11.425], [8.474, 8.592, -11.323], [2.078, 1.484, -10.99], [4.411, 8.35, -11.078], [4.731, 2.247, -10.449], [6.736, 4.523, -10.148], [2.066, 3.869, -9.81], [2.001, 7.778, -9.798], [0.041, 1.49, -9.481], [6.843, 7.572, -9.512], [4.19, 8.623, -8.549], [4.426, 4.449, -8.439], [0.007, 4.545, -8.121], [4.367, 6.553, -6.879], [4.36, 2.154, -6.96], [-0.009, 6.871, -6.9], [-0.032, 2.18, -6.919], [6.504, 2.168, -5.366], [6.504, 6.504, -5.366], [2.168, 2.168, -5.366], [2.168, 6.504, -5.366], [6.504, 4.336, -3.833], [6.504, 8.672, -3.833], [2.168, 4.336, -3.833], [2.168, 8.672, -3.833], [0.0, 0.0, -2.3], [0.0, 4.336, -2.3], [4.336, 0.0, -2.3], [4.336, 4.336, -2.3], [0.0, 2.168, -0.766], [0.0, 6.504, -0.766], [4.336, 2.168, -0.766], [4.336, 6.504, -0.766], [2.168, 6.504, 0.766], [2.168, 2.168, 0.766], [6.504, 6.504, 0.766], [6.504, 2.168, 0.766], [2.168, 8.672, 2.3], [2.168, 4.336, 2.3], [6.504, 8.672, 2.3], [6.504, 4.336, 2.3], [4.336, 4.336, 3.833], [4.336, 0.0, 3.833], [0.0, 4.336, 3.833], [0.0, 0.0, 3.833], [4.336, 6.504, 5.366], [4.336, 2.168, 5.366], [0.0, 6.504, 5.366], [0.0, 2.168, 5.366], [6.499, 2.17, 6.902], [6.503, 6.545, 6.931], [2.171, 2.212, 6.909], [2.17, 6.492, 6.87], [6.484, 0.042, 8.455], [2.161, 8.645, 8.417], [6.495, 4.334, 8.458], [2.218, 4.38, 8.506], [8.644, 3.586, 9.904], [4.406, 3.567, 10.082], [4.398, 0.296, 10.084], [8.576, 0.343, 10.064], [2.132, 6.891, 10.997], [6.511, 4.389, 11.289], [0.403, 2.065, 11.708], [7.927, 6.64, 11.853], [4.985, 6.585, 11.865], [3.802, 1.936, 11.787], [2.131, 4.02, 12.01], [6.486, 1.901, 12.342], [2.007, 0.407, 12.887], [6.428, 8.051, 13.593], [3.504, 7.276, 13.954], [0.696, 7.174, 13.95], [4.569, 4.158, 14.003], [8.32, 4.164, 13.992], [2.139, 2.605, 14.148], [8.556, 0.976, 14.119], [4.205, 0.986, 14.134], [6.35, 1.784, 15.031], [6.372, 6.328, 15.268], [2.086, 6.698, 15.987], [2.046, 0.523, 15.761], [6.396, 4.038, 16.236], [2.038, 4.097, 16.305], [4.07, 2.467, 16.291], [8.686, 2.45, 16.241], [8.573, 5.564, 16.444], [4.206, 5.521, 16.476], [8.154, 8.372, 16.647], [4.628, 8.362, 16.709], [2.037, 2.33, 18.183], [6.386, 1.908, 17.685], [2.049, 5.637, 18.398], [6.392, 6.13, 17.828], [2.054, 8.325, 18.386], [6.388, 8.376, 19.037], [8.615, 6.939, 19.215], [4.156, 6.932, 19.232], [8.618, 1.097, 19.181], [4.154, 1.112, 19.182], [8.22, 3.978, 18.873], [4.559, 3.972, 18.895], [2.052, 6.966, 20.848], [6.388, 6.249, 20.391], [2.058, 1.107, 20.768], [6.386, 1.841, 20.333], [2.06, 3.967, 20.635], [6.39, 4.024, 21.534], [8.616, 2.675, 21.468], [4.172, 2.651, 21.52], [8.632, 5.394, 21.46], [4.139, 5.386, 21.472], [8.161, 8.42, 21.69], [4.634, 8.373, 21.734], [2.046, 2.581, 23.004], [6.419, 1.913, 22.974], [2.034, 5.456, 23.026], [6.346, 6.112, 22.981]]}, "structure_relaxed_in_r2scan": {"lattice_angstrom": [[8.672, 0.0, 0.0], [0.0, 8.672, 0.0], [4.261, 2.453, 38.186]], "species": ["Rh", "Rh", "Rh", "Y", "Rh", "Y", "Rh", "Rh", "Sb", "Rh", "Rh", "Rh", "Rh", "Y", "Y", "Rh", "Rh", "Rh", "Rh", "Y", "Sb", "Sb", "Sb", "Ga", "Y", "Ga", "Ga", "Ga", "Sb", "Sb", "Sb", "Sb", "Ga", "Ga", "Ga", "Ga", "Sb", "Sb", "Sb", "Sb", "Ga", "Ga", "Ga", "Ga", "Sb", "Sb", "Sb", "Sb", "Ga", "Ga", "Ga", "Ga", "Sb", "Sb", "Sb", "Sb", "Ga", "Ga", "Ga", "Ga", "Sb", "Sb", "Sb", "Sb", "Ga", "Ga", "Ga", "Ga", "Sb", "Sb", "Sb", "Sb", "Ga", "Ga", "Ga", "Ga", "Y", "Rh", "Rh", "Sb", "Sb", "Rh", "Sb", "Sb", "Ga", "Rh", "Rh", "Rh", "Y", "Y", "Rh", "Rh", "Ga", "Rh", "Ga", "Ga", "Rh", "Rh", "Rh", "Rh", "Rh", "Rh", "Rh", "Y", "Y", "Rh", "Rh", "Rh", "Rh", "Rh", "Rh", "Rh", "Rh", "Rh", "Rh", "Y", "Y", "Rh", "Rh", "Rh", "Rh", "Rh", "Rh", "Rh", "Rh", "Rh", "Rh", "Y", "Y", "Rh", "Rh", "Rh", "Rh"], "cartesian_positions_angstrom": [[6.479, 6.095, -15.08], [2.202, 5.905, -14.032], [4.495, 4.531, -14.17], [3.893, 1.622, -14.02], [8.393, 4.53, -14.131], [0.37, 1.637, -13.954], [4.488, 7.397, -13.936], [8.525, 7.44, -14.008], [6.392, 0.459, -12.565], [6.274, 3.408, -12.564], [2.279, 3.611, -12.568], [2.187, 8.095, -12.679], [6.559, 6.281, -12.241], [0.531, 5.732, -11.779], [3.98, 5.657, -11.655], [8.558, 2.897, -11.347], [8.523, 8.507, -11.338], [2.122, 1.417, -10.885], [4.384, 8.371, -11.077], [4.721, 2.314, -10.525], [6.798, 4.516, -10.136], [2.041, 3.824, -9.81], [2.007, 7.641, -9.828], [0.058, 1.386, -9.452], [6.82, 7.551, -9.555], [4.121, 8.678, -8.593], [4.432, 4.456, -8.445], [0.065, 4.584, -8.084], [4.355, 6.586, -6.904], [4.357, 2.177, -6.96], [-0.022, 6.909, -6.89], [-0.026, 2.2, -6.913], [6.504, 2.168, -5.366], [6.504, 6.504, -5.366], [2.168, 2.168, -5.366], [2.168, 6.504, -5.366], [6.504, 4.336, -3.833], [6.504, 8.672, -3.833], [2.168, 4.336, -3.833], [2.168, 8.672, -3.833], [0.0, 0.0, -2.3], [0.0, 4.336, -2.3], [4.336, 0.0, -2.3], [4.336, 4.336, -2.3], [0.0, 2.168, -0.766], [0.0, 6.504, -0.766], [4.336, 2.168, -0.766], [4.336, 6.504, -0.766], [2.168, 6.504, 0.766], [2.168, 2.168, 0.766], [6.504, 6.504, 0.766], [6.504, 2.168, 0.766], [2.168, 8.672, 2.3], [2.168, 4.336, 2.3], [6.504, 8.672, 2.3], [6.504, 4.336, 2.3], [4.336, 4.336, 3.833], [4.336, 0.0, 3.833], [0.0, 4.336, 3.833], [0.0, 0.0, 3.833], [4.336, 6.504, 5.366], [4.336, 2.168, 5.366], [0.0, 6.504, 5.366], [0.0, 2.168, 5.366], [6.499, 2.166, 6.905], [6.501, 6.535, 6.938], [2.169, 2.185, 6.934], [2.168, 6.488, 6.857], [6.468, 0.032, 8.458], [2.149, 8.597, 8.434], [6.478, 4.331, 8.472], [2.209, 4.387, 8.492], [8.639, 3.624, 9.89], [4.383, 3.598, 10.053], [4.367, 0.26, 10.096], [8.58, 0.288, 10.053], [2.132, 6.872, 11.148], [6.516, 4.388, 11.332], [0.339, 2.056, 11.661], [7.898, 6.669, 11.841], [5.025, 6.632, 11.849], [3.812, 1.957, 11.766], [2.116, 3.961, 12.039], [6.467, 1.886, 12.341], [2.016, 0.485, 12.899], [6.439, 8.066, 13.64], [3.501, 7.306, 13.921], [0.752, 7.166, 13.901], [4.57, 4.192, 14.004], [8.289, 4.157, 13.984], [2.158, 2.625, 14.219], [8.548, 0.953, 14.098], [4.216, 1.015, 14.146], [6.368, 1.802, 15.028], [6.385, 6.342, 15.297], [2.111, 6.66, 15.97], [2.086, 0.491, 15.744], [6.41, 4.051, 16.217], [2.043, 4.109, 16.329], [4.108, 2.484, 16.318], [8.717, 2.453, 16.213], [8.587, 5.552, 16.471], [4.227, 5.498, 16.527], [8.232, 8.352, 16.671], [4.618, 8.344, 16.733], [2.039, 2.29, 18.143], [6.426, 1.912, 17.665], [2.05, 5.687, 18.388], [6.417, 6.125, 17.851], [2.071, 8.352, 18.439], [6.39, 8.405, 19.031], [8.616, 6.93, 19.187], [4.179, 6.9, 19.192], [8.604, 1.146, 19.134], [4.189, 1.198, 19.11], [8.288, 4.006, 18.956], [4.506, 4.004, 18.974], [2.078, 6.927, 20.853], [6.402, 6.296, 20.423], [2.08, 1.236, 20.688], [6.398, 1.855, 20.344], [2.071, 4.045, 20.693], [6.392, 4.057, 21.523], [8.627, 2.677, 21.55], [4.191, 2.679, 21.594], [8.625, 5.457, 21.572], [4.165, 5.463, 21.63], [8.217, 8.442, 21.628], [4.614, 8.426, 21.646], [2.066, 2.633, 23.054], [6.438, 1.924, 22.952], [2.037, 5.393, 23.083], [6.392, 6.138, 23.001]]}}], "notes_on_the_results": {"notes": ["at electron barriers under 0.20 eV the Fermi level is inside r²SCAN's own conduction band, whose electrons may hold the barrier up", "in its cell the two crystals have mixed, so the interface isn't abrupt: the barrier there is that of the mixed layer found, and not of the contact's own crystal and face, and the interface energy includes the heat of that reaction, as far as this thin cell and short search let it go", "the search could add or remove atoms at the chemical potentials given, as if from a reservoir, and the interface energy includes what that gained; had the two crystals been their only source, with pure elements left over, the same cells would give −0.44 J/m², or less if those elements reacted in turn", "the calculated gap is 0.2 to 0.4 eV narrower than the measured one"]}, "run_times": ["structure search with the learned potential PET-MAD, 2 runs (133 to 203 atoms): 858 to 1,325 s each on 16 vCPUs (AMD EPYC).", "r²SCAN relaxation in our DFT code (133 atoms): 312 s on 16 vCPUs (AMD EPYC).", "r²SCAN single point in our DFT code (133 atoms): 250 s on 60 vCPUs (AMD EPYC)."]}